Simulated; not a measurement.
{"formula": "Ta3VO8", "space_group": "Cm", "property": "altermagnetism and spin splitting", "method": {"name": "r²SCAN+U (U = 1 eV on V)", "program": "dft", "known_error": "Its classing of a given order agreed with a second analysis for all 137 antiferromagnets in our tests, so it is as sure as the calculated order and structure."}, "notes": ["The values leave out spin–orbit coupling.", "The remaining notes are on the crystal's structure and ground state.", "r²SCAN+U can choose the wrong magnetic order, or give one to a crystal that really has none."], "caution": "The crystal's structure or ground state is in some doubt; see the notes after the results.", "values": {"is_altermagnet": false, "largest_spin_moment_within_a_sphere_μB": 2.0}, "structure": {"cell": {"a": 12.369, "b": 4.004, "c": 6.694, "beta": 106.7}, "sites": [["Ta", "2a", 0, 0, 0], ["Ta", "2a", 0.1056, 0, 0.5918], ["Ta", "2a", 0.3169, 0, 0.0195], ["V", "2a", 0.4147, 0, 0.6051], ["O", "2a", 0.0643, 0, 0.2916], ["O", "2a", 0.1495, 0, 0.9384], ["O", "2a", 0.2627, 0, 0.6729], ["O", "2a", 0.3532, 0, 0.2974], ["O", "2a", 0.4787, 0, 0.9572], ["O", "2a", 0.5861, 0, 0.5971], ["O", "2a", 0.8286, 0, 0.9802], ["O", "2a", 0.9557, 0, 0.6689]], "relaxed_in": "r²SCAN+U (U = 1 eV on V)", "starting_structure": "a calculated one from the Alexandria database"}, "ground_state": {"method": "r²SCAN+U", "program": "dft", "energy_above_hull_meV_per_atom": 95, "magnetic_order": "antiferromagnetic"}, "notes_on_the_results": {"notes": ["In the calculated order, spins are opposed in all of the V–V pairs at 4.00 Å. The real crystal's pattern can be another.", "It isn't an altermagnet, since a translation takes one spin's atoms to the other's, which makes the two spins' bands the same at every k-point. None of the orders that were searched is one.", "The remaining notes are on the crystal's structure and ground state.", "The crystal comes out as a metal with its U, which suits insulators: a U favours moments, and an order of charges or orbitals that would open a gap can be missed."]}}